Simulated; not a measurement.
{"formula": "SrAl2As2", "space_group": "P6_3/mmc", "property": "vacancy", "of": {"defect": "Al vacancy", "charge": 0}, "method": {"name": "r²SCAN supercell, relaxed in a fixed cell", "program": "dft", "known_error": "In 25 pure metals the vacancy's energy was 0.3 eV from the measured one on average and up to 1.1 eV off, and five vacancies other than O's in compounds with a gap were 0.2 to 1.1 eV too low; no alloy or metallic compound was checked, and of magnetic compounds only two oxides, whose O vacancies were 0.3 and 0.9 eV too high."}, "notes": ["It is in a supercell of 70 atoms that repeats every 10.7 Å.", "This functional tends to spread holes that may really be localised, with a distortion and a deep level, and no starting structure was made to localise a single one.", "Only the neutral defect was calculated, though in a crystal with a gap a charged one may cost less."], "caution": "Some of these results are doubtful; see the notes after them.", "values": {"formation_energy_with_its_atom_put_in_its_element_eV": 2.27, "the_same_with_no_atom_moved_eV": 2.81, "element_as": "fcc Al (space group Fm-3m)", "change_of_net_moment_muB": null}, "structure": {"cell": {"a": 4.036, "c": 17.564}, "sites": [["Sr", "2a", 0, 0, 0], ["Al", "4f", "1/3", "2/3", 0.1766], ["As", "4f", "1/3", "2/3", 0.6192]], "relaxed_in": "r²SCAN", "starting_structure": "a guess, made by putting other elements into another crystal's structure, and relaxing or resizing it with learned potentials"}, "ground_state": {"method": "r²SCAN", "program": "dft", "energy_above_hull_meV_per_atom": 48, "magnetic_order": "none"}, "notes_on_the_results": {"notes": ["Relaxing moves the nearest atoms: 3 As by 0.01 Å outwards; 1 Al by 0.28 Å outwards.", "It has no moment in this cell, where both spins share an odd number of electrons equally, though a lone vacancy would have at least one unpaired. The crystal's gap in r²SCAN is 0.45 eV, and the vacancy leaves 1.0 holes in the valence band or near it. Electrons or holes crowd the band of so small a cell, and an estimate of that, 0.33 eV, has been taken off the energy. Even so, the vacancy's energy can lie 0.5 eV from a lone one's.", "A learned potential (PET-OMat) gave DFT its first guess, and found no other low minimum by pushing the atoms around this vacancy. Two further starting structures for DFT had a new bond between two of the vacancy's anions, or one anion moved into the empty site. Those gave no clearly lower form.", "The crystal lies above a mixture that has elemental Al, so Al's chemical potential in it may be above the element's, which would raise the energy by as much.", "The remaining notes are on the crystal's structure and ground state.", "Another structure of this formula, one built by analogy with a form of SrGa₂As₂, in space group P2/m, lies 7 meV per atom below the crystal.", "In r²SCAN, a gap as narrow as this crystal's is often half the real one, or less."]}, "run_times": {"this_property": ["The learned potential PET-OMat, relaxations of a supercell with a vacancy (69 atoms, 1 defect position): 31 s on 16 vCPUs (Intel Xeon).", "r²SCAN relaxation in a fixed cell, 4 runs (18 k-points): from 30 s (70 atoms, 4 steps) to 5.9 min (69 atoms, 8 steps) on 16 vCPUs, summing to 13 min.", "r²SCAN single point, 8 runs (69 atoms): from 39 s (48 k-points) to 3.8 min (18 k-points, spin-polarised) on 16 vCPUs, summing to 15 min.", "r²SCAN single point, 2 runs (10 atoms): 10 s (126 k-points) and 12 s (336 k-points) on 4 vCPUs (Intel Xeon).", "Together these used 7.6 vCPU-hours.", "Its runs, timed or not, include those on the perfect crystal, but not any shared ones behind its element's energy."]}}